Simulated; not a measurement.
{"defect": "a dangling bond on O, backed by one Ge", "passivant": "H", "place": "4.3 Å into the amorphous GeO₂ from interface 2, Ge(001) under GeO₂", "stack": "GeO₂ on Ge(001) (model 2)", "series": ["one dangling bond's passivants (at H105, a dangling bond on O, backed by one Ge) in a stack of GeO₂ on Ge(001) (model 2), by the passivant", "H on the dangling bonds in a stack of GeO₂ on Ge(001) (model 2)"], "model": "The clean cell has 192 atoms and is 11.4 × 11.4 Å in the plane. It repeats 18 Å of Ge and 10 Å of amorphous GeO₂, with no vacuum. In the plane the Ge has r²SCAN's lattice constant (a = 5.677 Å). The film is one small, fully bonded network of about 3.7 g/cm³, which stands in for the glass. The channel's atoms with one, two and three bonds to O number 3, 6 and 1 at interface 1, and 3, 3 and 4 at interface 2. The cell is one of 48 networks that were annealed by switching bonds under a model of springs, with four H atoms on chosen sorts of site. The learned potential PET-MAD relaxed the lowest, and r²SCAN chose among eight for a low energy, a clean gap, a small field in the channel and a usual density. The cell was aged until 47 anneals and pushes with PET-MAD proposed nothing that r²SCAN put 0.01 eV lower. r²SCAN then relaxed its atoms and its period. A real interface has many local structures, and this is only one.", "method": "Plane-wave PAW DFT in our DFT code, with waves that fade out about a cutoff of 510 eV and end at 561, the one k-point (¼, ¼, ¼) and 0.01 eV of Gaussian smearing. The meta-GGA r²SCAN and the screened hybrid HSE06 each relaxed all the atoms, at a fixed lattice. The learned potential PET-MAD, which knows no charge, relaxed 21 starts of the bare defect and 13 with the passivant, and proposed their forms. Rough neutral single points, and then the relaxed states' orbitals, suggested which charges could be stable with the Fermi level between about -1.6 and 1.9 eV on HSE06's scale below. No charge past ±4 was tried, nor past ±2 in a cell that differs from the clean one only by an O atom or an added H. r²SCAN relaxed the likeliest forms, and any that were built by rule, with the charge 0 or −1 when bare and 0 with the passivant. In each charge that the passivated one held, it also relaxed any new form among the lowest two that another learned potential found from those forms and 32 or more distortions. HSE06 relaxed the lowest of them, and further starts. Each charge's lowest state was then solved again with a free spin and a search for lower electronic states. A charge counts only if it stays at the defect, and its periodic images are removed by this study's own solution of Komsa and Pasquarello's model for layered dielectrics. The single points are only of the charges that HSE06 holds. So small a cell can't show a shallow level. A layer's band edges are calculated apart, in the same functional on a k-mesh, and lined up by the potential at its inner atoms. They are the bulk material's, and lack a thin layer's confinement, though a monolayer's are those of the lone sheet. A crystal's have r²SCAN's shift from spin–orbit coupling, which nothing else has, and a glass's lie in the tails of its bands. No energy has vibrations or temperature.", "known_errors": "Against 10 measured activation energies of H₂'s reaction with dangling bonds and of the H's loss, with zero-point terms, HSE06 was 0.35 eV off on average (16% of their size). That missed our marks, but beat predicting no change between like cases. The others' mean misses were: HISS 0.36 eV (17%), r²SCAN 0.39 eV (18%). At the Si and Ge of a channel, its barriers counted from H₂ in the gas were on average 0.33 eV too low (21%), and its energies to free an H atom 0.48 eV too high (18%). Some of the measured barriers count from H₂ dissolved in the oxide, which could move that first error by 0.1 eV (6%) either way. Those are all in Si, SiGe, SiC or SiO₂, and no other material's, passivant's or step's energy was checked. r²SCAN's anharmonic X–H stretches were on average 2.6% from 12 measured ones, some of them on free surfaces. That failed our check, as it did no better between like cases than predicting no change. Against 10 measured levels of dangling bonds at Si and SiC under SiO₂, HSE06 was 0.58 eV off on average (28% of the gap). That failed our check, as it did no better between like cases than predicting no change. On Si its +1/0 levels were on average 0.31 eV too low (28%), and its 0/−1 levels 0.13 eV too high (12%). On SiC those of a C adatom over a second-layer C, which may not be the measured centre, were 2.01 eV too high (62%). Against 46 measured levels of main-group defects in bulk crystals, placed in the middle of such stacks' channels, HSE06 gave a value for 43, and was 0.13 eV off on average (7% of the gap). That missed our marks, but beat predicting no change between like cases. Against 24 measured levels of transition metals placed likewise, HSE06 was 0.18 eV off on average (13% of the gap). That passed our check. Against 9 measured levels in insulators, which are less surely assigned, HSE06 gave a value for 7, and was 0.54 eV off on average (8% of the insulator's calculated gap), mostly too low. That missed our marks, but beat predicting no change between like cases. Against 36 measured valence offsets at insulators, HSE06 was 0.73 eV off on average (36% of their size), mostly too low. That missed our marks, but beat predicting no change between like cases. HSE06's isotropic hyperfine couplings were a median of 22% from 9 measured ones. That missed our marks, but beat predicting no change between like cases. This stack's HSE06 barrier for holes from Ge into amorphous GeO₂, as a mean over its interfaces, is 0.71 eV (18%) under the median of 3 laboratories' measurements, which span 0.9 eV. A 4×4 k-mesh moved r²SCAN's formation energies of seven defects by up to 0.03 eV (about 1%) in a stack on Si that is 12 Å wide, and a Si vacancy's by 0.18 eV (about 5%) in one of 11 Å. The search for forms had one round unless the method says two, and it can miss a lower one, above all in a glass. After one round, a harder search put some charge over 0.1 eV lower in r²SCAN in 18 of 70 random defects, by 0.55 eV on average (19% of those formation energies) and up to 1.3. After two, a third round did so in 8 of 50 others, by 0.47 eV on average (23% of those formation energies) and up to 1.0. A state with fewer than two unpaired electrons had our DFT code's light search for lower electronic states, and its standard one lowered none of 180 such states. In 139 defects, VASP's r²SCAN levels on the same structures differed by 0.02 eV on average (0.8% of the first layer's HSE06 gap). In 73 cases drawn at random, a wider search from another seed found a passivated form over 0.1 eV lower in r²SCAN for 21, by up to 3.44 eV (74% of its binding energy). In 69 cases, VASP's r²SCAN binding energy on the same structures differed by 0.03 eV on average (0.5%).", "notes": ["The passivated site is the clean stack's own, which was built round this H.", "In each charge the search preferred forms in which the passivant stays as a cap on that atom. One with other bonds can be lower.", "The lone interstitial: In HSE06's charge +1 it brings the new bond O168–H193. In HSE06's charge −1 it brings the new bonds Ge93–O171 and Ge116–H193. In HSE06's charge 0 and −1 the defect's rebonding has left Ge16 short of a bond, about 7 Å away and 1.5 Å into the Ge from interface 2, Ge(001) under GeO₂. In charge 0 an unpaired electron is centred there. A carrier on such an atom counts as staying at the defect, but the place given and the model of the images don't follow it there. ", "Bare: The defect may have further levels in its own layer's wider gap, since a charge whose orbital lies in the bands of Ge can't be kept on it here.", "Bare: At a level outside the gap of Ge, one of the two charges would in time give its carrier to those bands. It stays at the defect here, since this thin cell's gap is wider or its own atoms hold it.", "With the passivant: No other charge was run, as no form had an orbital at the defect that could take one in that range. This cell can't show a shallow level.", "With the passivant: The defect may have further levels in its own layer's wider gap, since a charge whose orbital lies in the bands of Ge can't be kept on it here."], "conventions": "Edges, levels and orbitals count from each functional's own valence edge of Ge, where that layer comes nearest to the bare defect, though a lone interstitial inside that layer counts from the edge at its own place. A built-in field makes that edge vary with depth, which moves any energy that changes the charge. A binding energy is what it takes to remove the passivant, and a reaction energy is negative where passivation gives energy off. An energy at an edge or at mid-gap has the Fermi level there in Ge, and each defect in its lowest held charge. Atoms keep their numbers in the clean stack, added ones follow those, and z runs across the layers. Each near atom is at its periodic image nearest the defect, so a bond may cross the cell's edge. An IAO charge is an atom's charge in our DFT code's intrinsic atomic orbitals.", "band_edges_eV": {"HSE06": {"Ge": {"valence": 0.0, "conduction": 0.67}, "amorphous GeO₂": {"valence": -3.31, "conduction": 1.88}}, "HISS": {"Ge": {"valence": 0.0, "conduction": 0.93}, "amorphous GeO₂": {"valence": -3.81, "conduction": 2.47}}, "TASK": {"Ge": {"valence": 0.0, "conduction": 0.73}, "amorphous GeO₂": {"valence": -2.89, "conduction": 2.34}}, "r²SCAN": {"Ge": {"valence": 0.0, "conduction": 0.26}, "amorphous GeO₂": {"valence": -2.62, "conduction": 1.32}}, "G₀W₀ from HSE06, in the bulk crystal, on HSE06's scale, with no like correction to the defect's levels": {"known_error": "G₀W₀'s edges aren't shown to be better than the hybrids'.", "Ge": {"valence": -0.51, "conduction": 0.27}}}, "binding_energy_eV": {"against a free H atom": {"with both in charge 0": {"HSE06": 5.36, "HISS": 5.49}, "at the valence edge": {"HSE06": 4.33, "HISS": 4.73, "r²SCAN": 4.01}, "at mid-gap": {"HSE06": 4.0, "HISS": 4.27, "r²SCAN": 3.88}, "at the conduction edge": {"HSE06": 3.67, "HISS": 3.8, "r²SCAN": 3.75}}, "against interstitial H, as found at one place 4.1 Å into the amorphous GeO₂": {"at the valence edge, where HSE06 gives that the charge +1": {"HSE06": 1.96, "r²SCAN": 1.78}, "at mid-gap, where HSE06 gives that the charge +1": {"HSE06": 1.96, "r²SCAN": 1.64}, "at the conduction edge, where HSE06 gives that the charge −1": {"HSE06": 1.3, "r²SCAN": 1.37}}}, "reaction_energy_at_mid-gap_eV": {"exchanging atoms with H₂ molecules": {"HSE06": -1.73, "HISS": -2.01, "r²SCAN": -1.55}}, "effect on the gap of Ge": {"bare, it has the charge −1 across the gap, as a fixed charge or an ionised acceptor; with the passivant, it is neutral across the gap": ["HSE06", "HISS", "r²SCAN"]}, "lowest_held_charges_as_the_Fermi_level_rises_through_that_gap": {"bare": {"HSE06": ["−1"], "HISS": ["−1"], "TASK": ["−1"], "r²SCAN": ["−1"]}, "passivated": {"HSE06": ["0"], "HISS": ["0"], "r²SCAN": ["0"]}}, "charge_transition_levels_eV": {"bare": {"0/−1": {"HSE06": -1.03, "HISS": -0.76, "TASK": -1.29}}, "passivated": "No deep level was found."}, "agreement_of_the_functionals": {"spread_of_the_binding_energy_at_mid-gap": "0.39 eV, or 10% of HSE06's binding energy", "all_give_the_reaction_with_the_elements_one_sign": true, "all_give_one_effect_on_the_gap": true}, "bare_at_mid-gap_in_HSE06": [{"charge": "−1", "net_spin_moment_mu_B": 0, "atoms": [{"atom": "O104", "bonds_angstrom": {"Ge128": 1.729, "Ge129": 1.879}, "bond_angles_degrees": [138.2], "iao_charge": -0.86, "iao_charge_in_the_clean_stack": -0.82}], "new_bonds_angstrom": {"O104–Ge129": 1.88}, "largest_move_of_a_host_atom_angstrom": {"within 5 Å": 0.78, "beyond": 0.54}, "included_correction_for_periodic_images_eV": 0.13}], "passivated_in_HSE06": [{"charge": "0", "net_spin_moment_mu_B": 0, "atoms": [{"atom": "O104", "bonds_angstrom": {"H105": 0.971, "Ge128": 1.733}, "bond_angles_degrees": [109.7], "iao_charge": -0.82, "iao_charge_in_the_clean_stack": -0.82}, {"atom": "H105", "bonds_angstrom": {"O104": 0.971}, "iao_charge": 0.39, "iao_charge_in_the_clean_stack": 0.39}], "distances_across_the_defect_angstrom": {"O104–H105": 0.97}, "largest_move_of_a_host_atom_angstrom": {"within 5 Å": 0.0, "beyond": 0.01}, "included_correction_for_periodic_images_eV": 0.0, "near_atoms_angstrom": {"O104": [-0.37, 0.3, -0.08], "H105": [0.37, -0.3, 0.08], "Ge128": [-0.88, 1.01, 1.41], "O173": [2.01, -1.0, 0.21], "O143": [0.8, -0.79, -2.32], "O159": [0.26, 0.61, 2.67], "Ge129": [2.32, -0.91, -1.52], "O176": [-2.5, 0.4, 1.73], "O150": [-1.1, 2.73, 1.12], "O190": [-1.96, -2.17, -1.19], "Ge91": [0.09, 0.51, -3.21], "O166": [-1.61, 0.29, -2.97], "Ge108": [-2.61, -0.83, -2.09], "O139": [0.67, 2.1, -2.79], "Ge121": [2.37, -2.53, 1.02], "O187": [3.17, 0.56, -1.81], "O189": [-3.55, 0.19, -1.03], "O142": [1.53, -2.58, 2.53], "Ge124": [-3.88, 0.48, 0.66]}}], "hydrogen's_vibrations_in_r²SCAN": {"charge": "0", "stretches_with_only_that_bond's_atoms_moving_per_cm": [{"bond": "O104–H105", "length_angstrom": 0.973, "with_H": {"harmonic": 3562, "anharmonic_fundamental": 3322}, "with_D": {"harmonic": 2593, "anharmonic_fundamental": 2466}}], "harmonic_modes_of_its_H_with_all_other_atoms_held_per_cm": [506, 1085, 3462], "their_zero_point_energy_eV": {"H": 0.313, "D": 0.222}}, "run_times": ["r²SCAN relaxation in our DFT code, 44 runs (191 to 193 atoms): 68 to 2,914 s each on 16 vCPUs (AMD EPYC, AMD EPYC 9755, AMD EPYC 9R45, Intel Xeon, Intel Xeon 6975P-C).", "search of the defect's forms with the learned potential PET-MAD, 4 runs (191 to 193 atoms): 251 to 365 s each on 16 vCPUs (AMD EPYC, Intel Xeon).", "r²SCAN single point with a search for lower states in our DFT code, 7 runs (191 to 193 atoms): 164 to 1,077 s each on 16 vCPUs (AMD EPYC, Intel Xeon).", "r²SCAN rough single points on the proposed forms in our DFT code, 11 runs (191 to 193 atoms): 87 to 325 s each on 16 vCPUs (AMD EPYC, Intel Xeon).", "HSE06 relaxation in our DFT code, 6 runs (191 to 193 atoms): 265 to 2,483 s each on 32 vCPUs (AMD EPYC, AMD EPYC 9755, Intel Xeon).", "HSE06 single point with a search for lower states in our DFT code, 3 runs (191 to 192 atoms): 38 to 66 s each on one H200.", "HSE06 relaxation in our DFT code (191 atoms): 34 s on one H200.", "HISS single point with a search for lower states in our DFT code, 3 runs (191 to 192 atoms): 54 to 88 s each on one H200.", "TASK single point with a search for lower states in our DFT code, 3 runs (191 to 192 atoms): 150 to 726 s each on 16 vCPUs (AMD EPYC, Intel Xeon).", "relaxations with a learned potential, and not DFT, 7 runs (192 to 193 atoms): 4 to 16 s each on one shared H100.", "HSE06 single point with a search for lower states in our DFT code, 3 runs (192 to 193 atoms): 826 to 1,214 s each on 32 vCPUs (AMD EPYC).", "HISS single point with a search for lower states in our DFT code (192 atoms): 57 s on one H100.", "r²SCAN displacements of hydrogen in our DFT code (192 atoms): 735 s on 16 vCPUs (AMD EPYC).", "HSE06 relaxation in our DFT code (193 atoms): 31 s on one H100.", "HSE06 single point with a search for lower states in our DFT code (193 atoms): 83 s on one H100."]}